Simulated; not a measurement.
{"formula": "K3FeF6", "space_group": "Fm-3m", "property": "infrared spectrum", "method": {"name": "r²SCAN+U (U = 2.5 eV on Fe), from the harmonic vibrations at Γ and the Born charges, with those charges from Berry phases, and with the electronic permittivity in HSE06", "program": "dft", "known_error": "In our tests of r²SCAN on 200 measured infrared and Raman lines of 41 crystals, half of the frequencies were within 1.6% and nine in ten within 7%, soft ones worst, but no intensity was compared with a measurement; none of those tests was on a magnet."}, "notes": ["In our tests HSE06's electronic permittivity was 5% below the measured one in MnO, and 7 to 25% below PBEsol+U's in four oxides.", "By symmetry, the optical modes are A1g + Eg + 2T2g, seen in Raman spectra alone; 4T1u, seen in infrared spectra alone; and T1g + T2u, seen in neither.", "Only a few kinds of bond are examined in naming a mode's motion, so it may also stretch others.", "The magnetic order has less symmetry than the atoms, and the modes are averaged over its domains, so any splitting that it causes is left out.", "The lines are at their harmonic, transverse frequencies, and a negative one is imaginary. Stability away from Γ wasn't calculated. Intensities are areas, averaged over directions and for a mole of the formula as it's written. A relative one has the largest as 100, and is null where symmetry forbids the line. Only the main shares of the kinetic energy are given.", "The remaining notes are on the crystal's structure and ground state.", "In our tests on five chlorides and bromides, the gap in r²SCAN with a U was up to 1.5 eV too narrow. We have tested no fluoride, whose gap may be several eV too narrow.", "r²SCAN+U can choose the wrong magnetic order, or give one to a crystal that really has none."], "caution": "Some of these results are doubtful; see the notes after them.", "values": {"infrared_active_lines": 4, "strongest_line_cm-1": null, "as_calculated_for_the_unstable_structure": {"strongest_line_cm-1": 494, "its_intensity_km_per_mol": 1343, "total_intensity_km_per_mol": 2117, "highest_polar_longitudinal_frequency_cm-1": 567, "lines": [{"frequency_cm-1": -97, "symmetry": "T1g", "relative_intensity": null, "raman_active": false, "kinetic_energy": "F 100%", "motion": "turns FeF₆ groups"}, {"frequency_cm-1": 14, "symmetry": "T1u", "relative_intensity": 35, "raman_active": false, "kinetic_energy": "K 69%, F 27%"}, {"frequency_cm-1": 49, "symmetry": "T2g", "relative_intensity": null, "raman_active": true, "kinetic_energy": "K 95%"}, {"frequency_cm-1": 107, "symmetry": "T2u", "relative_intensity": null, "raman_active": false, "kinetic_energy": "F 100%", "motion": "bends FeF₆ groups"}, {"frequency_cm-1": 183, "symmetry": "T1u", "relative_intensity": 18, "raman_active": false, "kinetic_energy": "K 67%, F 32%"}, {"frequency_cm-1": 235, "symmetry": "T2g", "relative_intensity": null, "raman_active": true, "kinetic_energy": "F 95%", "motion": "bends FeF₆ groups"}, {"frequency_cm-1": 280, "symmetry": "T1u", "relative_intensity": 5, "raman_active": false, "kinetic_energy": "Fe 47%, F 31%, K 22%", "motion": "bends FeF₆ groups"}, {"frequency_cm-1": 415, "symmetry": "Eg", "relative_intensity": null, "raman_active": true, "kinetic_energy": "F 100%", "motion": "stretches Fe–F antisymmetrically"}, {"frequency_cm-1": 494, "symmetry": "T1u", "relative_intensity": 100, "raman_active": false, "kinetic_energy": "F 71%, Fe 28%", "motion": "stretches Fe–F antisymmetrically"}, {"frequency_cm-1": 553, "symmetry": "A1g", "relative_intensity": null, "raman_active": true, "kinetic_energy": "F 100%", "motion": "stretches Fe–F symmetrically"}]}}, "structure": {"cell": {"a": 8.787}, "sites": [["K", "4a", 0, 0, 0], ["K", "8c", 0.25, 0.25, 0.25], ["Fe", "4b", 0.5, 0.5, 0.5], ["F", "24e", 0.28, 0, 0]], "relaxed_in": "r²SCAN+U (U = 2.5 eV on Fe)", "starting_structure": "a calculated one from the Materials Cloud three-dimensional crystals database, as copied in the data set Massive Atomic Diversity"}, "ground_state": {"method": "r²SCAN+U", "program": "dft", "energy_above_hull_meV_per_atom": 34, "magnetic_order": "antiferromagnetic", "kind_of_order_is_decided_in_this_method": false}, "notes_on_the_results": {"notes": ["No line or strength counts as a value, since the structure is unstable.", "The Born charges, as means over directions and each element's atoms, are 1.20 for K, 3.08 for Fe and −1.11 for F. A line's dipole needn't follow from the mean Born charges, since their principal values run from −1.70 to −0.82 for F. A flat surface's strongest phonon polariton, at which the permittivity is −1, lies at 542 cm⁻¹.", "An imaginary frequency means that in r²SCAN+U the crystal would distort along that vibration. Moving the atoms along the vibration at 97i cm⁻¹ would lower the space group to I4/m, R-3 or C2/m, or further, depending on how its components are combined.", "The polar mode at 14 cm⁻¹ is so soft that a small error in the forces would move it far.", "The remaining notes are on the crystal's structure and ground state.", "The crystal lies 34 meV per atom above another structure of this formula, one built by analogy with a form of Na₃FeF₆, in space group P2_1/c.", "The magnetic order is undecided, since the lowest states are too close to rank with confidence.", "The gap depends on the order: in r²SCAN+U and on the same k-points, another state, with a net moment of 5.0 μB per formula unit, has a gap that is 0.13 eV narrower."]}, "run_times": {"this_property": ["r²SCAN+U finite-difference Γ-point phonons with their ground state (20 atoms, 32 k-points, spin-polarised): 63 s on 16 vCPUs (AMD EPYC).", "r²SCAN+U single point with Berry-phase polarisation (20 atoms, 4×4×4 k-mesh, spin-polarised): 15 s on 4 vCPUs (AMD EPYC).", "r²SCAN+U single point with Berry-phase polarisation, 8 runs (20 atoms, 4×4×4 k-mesh, spin-polarised): 15 to 22 s each on 16 vCPUs (AMD EPYC), summing to 2.6 min.", "HSE06 single point (20 atoms, 16 k-points, spin-polarised): 24 s on 16 vCPUs (AMD EPYC).", "HSE06 DFPT permittivity and Born charges with their ground state (20 atoms, 16 k-points, further k-points of its own for the field's response, spin-polarised): 2.1 min on 32 vCPUs (AMD EPYC).", "Together these used 2.2 vCPU-hours."]}}